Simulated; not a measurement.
{"property": "core-level binding energies and their shifts (XPS)", "surface": "bare C54-TiSi₂(001)", "species": "H2S (hydrogen sulfide), after a reaction on the surface. It is split into SH (bonded to the surface's Si and Ti) and H (bonded to the surface's Si and Ti). Within the adsorbate 1 S–H bond opened.", "structure_from": "r²SCAN+rVV10 in our DFT code relaxed it, after a search with a learned potential. That search was for the whole adsorbate and met this product on the way, so other products may lie lower, and the barrier to it wasn't calculated. In that functional it lies at -1.81 eV from the clean slab and the free adsorbate.", "series": ["Core levels of the products of the adsorption of the hydrides of Si, P, S and Cl on bare C54-TiSi₂(001), changing the element", "Core levels of the products of the adsorption of the hydrides of group 16 on bare C54-TiSi₂(001), changing the element", "Core levels of the products of the adsorption of H2S and the thiols, RSH, on bare C54-TiSi₂(001), changing the group R", "Core levels of the products of the adsorption of H2S on bare silicides and aluminides, changing the compound"], "slab": "The slab was cut from the bulk crystal, with 4 atomic layers. The lowest 2 are held at the bulk's places. Here its cell has 32 Ti, 64 Si, S and 2 H in all, on 1.57 nm², which makes 0.64 of the added species per nm². This four-layer slab takes a slight (2×1) distortion, which is calculated and not a measured one. The clean face is metastable, as a rearranged form of a slab of 96 atoms lies about 1.1 eV lower in r²SCAN+rVV10.", "definition": "A binding energy is the energy that takes one electron out of that atom's core shell, with the other electrons relaxed and the nuclei held, as in the main line of an X-ray photoelectron spectrum (XPS). It counts from the Fermi level. For a shift from a gas, the clean face's work function is added. A shift is this line less the other, so that a positive one is a higher binding energy. Its initial-state part is the change in the depth of the shell's Kohn–Sham level without a hole, and its final-state part is the rest, which is negative where the hole is better screened. Satellites, multiplets and vibrations are left out.", "method": "Plane-wave PAW DFT in VASP 6.6.1, in r²SCAN, RPBE and PBEsol, all on that one structure, with a cutoff of 450 eV, real-space projectors, Gaussian smearing of 0.15 eV, a Γ-centred 3×3 mesh, and the Coulomb kernel cut off across the vacuum. The PAW files are Ti_sv, Si_GW, S_GW and H. Each energy is the difference of two self-consistent total energies, with and without the hole (ΔSCF). The hole is spherical and has no spin, and the rest of the core is frozen. The runs have no spin. The electron goes to the Fermi level. Our own classical correction, for a charge and its mirror image with the calculated dipole, takes out the repulsion of the hole's periodic images. Charges are Bader's, from critic2, and count the hole's own. They're only a rough guide to a shift, since a hole makes its atom's basin swell, and the border between two atoms of one element moves easily. So a species' gain of Bader electrons overstates what the hole draws from the slab, most of all where its atom is bonded to the surface. A bond here is a distance within about 0.4 Å of the sum of two covalent radii.", "scale": "The calculation gives only differences, so each functional is made to match one measured line of each element, which no shift depends on: S 2p3/2 at 170.2 eV in H2S gas (as given by Jolly, 1980); Ti 2p3/2 at 453.8 eV from the Fermi level in titanium (as given by the X-Ray Data Booklet); Si 2p3/2 at 107.1 eV in SiH4 gas (our estimate from the 107.3 eV that Ozaki et al., 2016 give for Si 2p, which we take for the doublet's centre).", "known_errors": "Our lab check was on faces of metals, clean and with atoms or small molecules. r²SCAN missed 19 measured shifts of the substrate's own top atoms by 0.07 eV on average, or 20% of their mean size (RPBE by 0.06 eV and PBEsol by 0.06 eV), and by 0.1 at most, and had the right sign in 15 of the 15 of 0.2 eV or more. It missed 34 binding energies by 0.20 eV on average, or 0.05% (RPBE by 0.26 eV and PBEsol by 0.27 eV), and by 0.7 at most. In a change of those from one species or surface to another it missed by 0.29 eV, or 23% of the changes' mean size. That met our own marks. It had no case like this one, with such a species on this sort of substrate, so these values' errors may be larger. The scale of Ti is set in a metallic crystal, and carries over to other materials less well. On such scales r²SCAN's binding energies of gases were off from measurements by -0.1 to +0.1 eV for Sn, -1.2 to -0.3 eV for Ti, -1.1 to -0.3 eV for Cr, +0.3 to +0.4 eV for Fe and +0.2 to +0.9 eV for Co (at most 0.3%), and no other element was tested. A distance between such a line and another element's has that error too, and shifts between like compounds should be surer. On the molecules by which we chose the PAW files, r²SCAN's shifts differed on average from those of all-electron PySCF, whose whole core relaxes, by 0.29 eV for S (6%; 6 molecules; 0.05 eV in the final-state part alone), 0.09 eV for Ti (3%; 3 molecules; 0.10 eV in the final-state part alone) and 0.18 eV for Si (7%; 6 molecules; 0.11 eV in the final-state part alone). In tests on Al, Cu or Ru, a line moved by 0.02 eV on average and 0.07 at most with the holes twice as far apart, at the same coverage (6 holes, in PBEsol); by 0.01 eV on average and 0.02 at most with a finer k-mesh (6 holes, in PBEsol); by 0.04 eV on average and 0.14 at most with a cutoff of 600 eV and exact projectors (6 holes, in r²SCAN). At the top of a tall species the holes' distance moved one by 0.11 eV. No thicker slab of a metal was tested. No shift of a surface species from a free molecule was checked against measurements, and such a one also has the error of the face's vacuum level. The lines are for this coverage, and include the field of the species in the other cells. In three PBEsol tests outside metals, a quarter of the coverage moved a line by 0.14 to 0.37 eV, or 14 to 27% of the species' change to the vacuum level. A line also depends on its structure: bonds 0.02 Å shorter moved one molecule's Hf 4f by 0.22 eV.", "substrate": {"about": "Its own lines are of a hole in a supercell of 108 atoms of the bulk crystal, at the slab's calculated lattice. The scales' crystals have lattices of their own, so even a pure metal's line can differ a little from the one that sets its scale.", "binding_energy_eV": {"Ti 2p3/2": {"r²SCAN": 453.35, "RPBE": 453.39, "PBEsol": 453.36}, "Si 2p3/2": {"r²SCAN": 98.97, "RPBE": 99.08, "PBEsol": 99.16}}, "clean_face's_work_function_eV": {"r²SCAN": 3.76, "RPBE": 3.66, "PBEsol": 3.84}, "work_function_with_the_species_in_r²SCAN_eV": 3.78}, "lines": [{"line": "S 2p3/2", "atom": "S1", "which_is": "S in SH, bonded to H, and to Si and Ti of the surface", "atoms_like_it_with_itself": 1, "bond_lengths_ang": {"H": [1.35], "surface Si": [2.34], "surface Ti": [2.57]}, "height_over_the_clean_face's_outermost_heavy_atom_ang": 2.0, "binding_energy_eV": {"r²SCAN": 162.53, "RPBE": 162.51, "PBEsol": 162.55}, "shifts": [{"from": "free H2S's S bonded to 2 H", "eV": {"r²SCAN": -3.91, "RPBE": -4.03, "PBEsol": -3.81}, "initial-state_part_in_r²SCAN_eV": 0.04, "final-state_part_in_r²SCAN_eV": -3.95}], "in_r²SCAN": {"bader_charge_without_and_with_the_hole_e": [-0.64, -0.51], "species'_gain_of_bader_electrons_with_the_hole": 0.57, "correction_for_the_hole's_images_already_included_eV": 0.0}}, {"line": "Ti 2p3/2", "atom": "Ti2", "which_is": "surface Ti bonded to H and 8 Si, and to S of the species", "atoms_like_it_with_itself": 1, "bond_lengths_ang": {"H": [1.98], "Si": "2.59 to 3.01", "species S": [2.57]}, "height_over_the_clean_face's_outermost_heavy_atom_ang": 0.0, "binding_energy_eV": {"r²SCAN": 453.98, "RPBE": 453.97, "PBEsol": 453.93}, "shifts": [{"from": "the substrate's own line", "eV": {"r²SCAN": 0.62, "RPBE": 0.58, "PBEsol": 0.57}, "initial-state_part_in_r²SCAN_eV": 0.96, "final-state_part_in_r²SCAN_eV": -0.34}], "in_r²SCAN": {"bader_charge_without_and_with_the_hole_e": [1.32, 0.92], "correction_for_the_hole's_images_already_included_eV": 0.0}}, {"line": "Si 2p3/2", "atom": "Si3", "which_is": "surface Si bonded to 2 Si and 4 Ti, and to S of the species", "atoms_like_it_with_itself": 1, "bond_lengths_ang": {"Si": [2.54, 2.55], "Ti": [2.61, 2.64, 2.81, 2.95], "species S": [2.34]}, "height_over_the_clean_face's_outermost_heavy_atom_ang": 0.1, "binding_energy_eV": {"r²SCAN": 99.64, "RPBE": 99.7, "PBEsol": 99.8}, "shifts": [{"from": "the substrate's own line", "eV": {"r²SCAN": 0.66, "RPBE": 0.62, "PBEsol": 0.64}, "initial-state_part_in_r²SCAN_eV": 0.74, "final-state_part_in_r²SCAN_eV": -0.08}], "in_r²SCAN": {"bader_charge_without_and_with_the_hole_e": [-0.08, -0.7], "correction_for_the_hole's_images_already_included_eV": 0.0}}, {"line": "Si 2p3/2", "atom": "Si4", "which_is": "surface Si bonded to H, Si and 4 Ti", "atoms_like_it_with_itself": 1, "bond_lengths_ang": {"H": [1.62], "Si": [2.55], "Ti": [2.58, 2.64, 2.66, 3.04]}, "height_over_the_clean_face's_outermost_heavy_atom_ang": 0.0, "binding_energy_eV": {"r²SCAN": 99.51, "RPBE": 99.57, "PBEsol": 99.65}, "shifts": [{"from": "the substrate's own line", "eV": {"r²SCAN": 0.53, "RPBE": 0.49, "PBEsol": 0.5}, "initial-state_part_in_r²SCAN_eV": 0.64, "final-state_part_in_r²SCAN_eV": -0.11}], "in_r²SCAN": {"bader_charge_without_and_with_the_hole_e": [0.01, -0.63], "correction_for_the_hole's_images_already_included_eV": 0.0}}], "agreement_of_the_functionals": {"shifts_whose_sign_they_agree_on": 4, "shifts_whose_sign_they_disagree_on": 0, "their_mean_span": "0.09 eV, or 6% of the shifts' mean size"}, "clean_face's_top_atoms'_binding_energies_in_r²SCAN_eV": ["Si bonded to 2 Si and 4 Ti, 0.1 Å deep: 99.04", "Ti bonded to 8 Si, 0.1 Å deep: 453.74", "Ti bonded to 10 Si, 2.2 Å deep: 453.35", "Ti bonded to 10 Si, 2.1 Å deep: 453.68", "Si bonded to 2 Si and 5 Ti, 2.2 Å deep: 99.11"], "structure": {"about": "In Å, with z along the outward normal. The atoms with lines are numbered, and the rest of the species and the slab's nearest atoms follow.", "cell_ang": [[12.547, 0.0, 0.0], [-1.763, 12.492, 0.0], [0.0, 0.0, 20.0]], "atoms": ["S1 0.00 0.00 0.00", "Ti2 -1.64 0.02 -1.97", "Si3 1.06 -0.74 -1.96", "Si4 -3.23 -2.11 -2.03", "H -0.18 -1.23 0.54", "H -2.77 -1.13 -0.83", "Si 3.60 -0.84 -2.06", "Si -3.00 -3.38 -4.23", "Si 1.49 -1.84 -4.21", "Ti -3.87 -0.79 -4.16", "Si -2.08 1.28 -4.20", "Si -2.45 2.48 -2.10", "Ti 2.01 -3.17 -2.10", "Si -1.11 -1.37 -4.13", "Ti 0.62 0.75 -4.09", "Ti -2.56 -4.67 -2.12", "Si -0.66 -2.82 -2.01", "Si -5.31 -3.94 -2.05", "Si 0.10 2.28 -2.14", "Si -4.47 0.60 -2.14", "Ti 2.82 1.63 -2.07", "Ti -6.21 -1.52 -2.11", "Si -5.65 -2.85 -4.21", "Si 3.32 0.28 -4.20"]}, "run_times": ["the ground state of a slab in VASP, in PBEsol and then RPBE and then r²SCAN (99 atoms): 3,491 s on 16 vCPUs (AMD EPYC).", "a core hole of a slab in VASP, in PBEsol and then RPBE and then r²SCAN, 4 runs (99 atoms): 1,983 to 2,745 s each on 16 vCPUs (AMD EPYC, Intel Xeon)."]}